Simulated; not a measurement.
{"series": "On surfaces of HfO₂ that end in a halide, a metal atom takes 2 hfac in exchange for the surface's halide", "what_changes": "the face or the site", "about": "These values are gathered from the members' own records, and the series may have further members that aren't given here. A pair of members is compared in the methods that have both. The methods disagree on it if two put it in opposite orders, each by more than any stated margin, and it's otherwise too close to tell if one is within that margin. Signs are counted likewise. A percentage is null where the mean size is within the margin. Agreement between methods doesn't show that they're right.", "quantities": [{"quantity": "the energy to take up the last ligand from its acid, in eV", "methods_and_checks": ["A model of a step in thermal atomic layer etching. Materials and reagents are varied systematically, so this pair needn't be a known or workable etch. Each value is the energy of its equation's right side less the left, so a large positive one is a very unfavourable step. What isn't in square brackets is a gas. Each gas is the one written molecule, though some would condense or form dimers, as those of Al and Ga do strongly. Plane-wave PAW DFT, with no zero-point terms. Learned potentials proposed the structures, r²SCAN+rVV10 converged them, and any other method is a single point on those. RPBE has no dispersion term, so can put a state that dispersion binds, as it does a large adsorbed molecule, far too high. This sort missed our check against the temperatures at which chlorosilanes and TiCl₄ begin to etch fluoride powders, which tests only an order. Over 17 cases, the energy of an atom's whole removal from one flat face in r²SCAN+rVV10 put 28 of 38 like pairs (74%) in the measured order, where the mark was 75% and chance gives 50%. Those cases rest on seven slabs, and no other ligand or sort of surface was tested. With two or more ligands on the atom, one search alone can miss a far lower form. "], "members": [{"member": "amorphous HfO₂ with 6.7 F per nm²", "note": "[Hf with 1 hfac] + Hhfac → [Hf with 2 hfac] + HF. It starts from a rebuilt surface, 0.21 eV below the prepared one in r²SCAN+rVV10, in which the Hf atom has 5 F and 1 O as neighbours. An O and an F beside that atom have traded sites. With 1 hfac, 1 of the surface's own O has changed site. That state's energy includes this, on which the methods can differ much. With 2 hfac, 1 of the surface's own O has changed site. That state's energy includes this, on which the methods can differ much. hfac is hexafluoroacetylacetonate. The whole face can rebuild to a lower form. Its own record lists a doubt.", "r²SCAN+rVV10": -0.21, "HSE06-D3(BJ)": -0.14, "rev-vdW-DF2": -0.04, "RPBE": 0.88, "ωB97M-V": -0.24}, {"member": "chlorinated monoclinic HfO₂(-111), with 9.2 Cl per nm²", "note": "[Hf with 1 hfac] + Hhfac → [Hf with 2 hfac] + HCl. It starts from a rebuilt surface, 0.76 eV below the prepared one in r²SCAN+rVV10, in which the Hf atom has already come out onto the surface, 3.2 Å from its site, and has 5 Cl and 1 O as neighbours. Some O and Cl have also changed sites. hfac is hexafluoroacetylacetonate. Its own record lists a doubt.", "r²SCAN+rVV10": -0.29, "HSE06-D3(BJ)": -0.1, "rev-vdW-DF2": -0.15, "RPBE": 0.76, "ωB97M-V": -0.36}, {"member": "fluorinated monoclinic HfO₂(-111), with 18.3 F per nm²", "note": "[Hf with 1 hfac] + Hhfac → [Hf with 2 hfac] + HF. It starts from a rebuilt surface, 1.19 eV below the prepared one in r²SCAN+rVV10, in which the Hf atom has already come out onto the surface, 6.3 Å from its site, and has 6 F as neighbours. An O and an F have also traded sites 8 Å from that atom, which gives 0.2 eV of that gain. With 1 hfac, 1 of the surface's own O has changed site. That state's energy includes this, on which the methods can differ much. With 1 hfac, the Hf atom has moved 6.3 Å from its place in the rebuilt surface. With 2 hfac, 1 of the surface's own O has changed site. That state's energy includes this, on which the methods can differ much. hfac is hexafluoroacetylacetonate. The whole face can rebuild to a lower form. Its own record lists a doubt.", "r²SCAN+rVV10": -0.58, "HSE06-D3(BJ)": -0.52, "rev-vdW-DF2": -0.38, "RPBE": 0.41, "ωB97M-V": -0.61}], "agreement": {"margin": 0.03, "all methods but RPBE": {"on_each_member's_sign": {"agree": 3, "disagree": 0}, "on_each_pair's_order": {"agree": 2, "disagree": 1}}, "all methods": {"on_each_member's_sign": {"agree": 0, "disagree": 3}, "on_each_pair's_order": {"agree": 2, "disagree": 1}}, "HSE06-D3(BJ) against r²SCAN+rVV10": {"on_each_member's_sign": {"agree": 3, "disagree": 0}, "on_each_pair's_order": {"agree": 2, "disagree": 1}, "mean_difference": 0.107, "mean_absolute_difference_as_percent_of_the_mean_size": 29.6, "mean_absolute_difference_in_changes_between_members_as_percent_of_their_mean_size": 35.1}, "rev-vdW-DF2 against r²SCAN+rVV10": {"on_each_member's_sign": {"agree": 3, "disagree": 0}, "on_each_pair's_order": {"agree": 3, "disagree": 0}, "mean_difference": 0.17, "mean_absolute_difference_as_percent_of_the_mean_size": 47.2, "mean_absolute_difference_in_changes_between_members_as_percent_of_their_mean_size": 16.2}, "ωB97M-V against r²SCAN+rVV10": {"on_each_member's_sign": {"agree": 3, "disagree": 0}, "on_each_pair's_order": {"agree": 3, "disagree": 0}, "mean_difference": -0.0433, "mean_absolute_difference_as_percent_of_the_mean_size": 12.0, "mean_absolute_difference_in_changes_between_members_as_percent_of_their_mean_size": 10.8}, "RPBE against r²SCAN+rVV10": {"on_each_member's_sign": {"agree": 0, "disagree": 3}, "on_each_pair's_order": {"agree": 3, "disagree": 0}, "mean_difference": 1.04, "mean_absolute_difference_as_percent_of_the_mean_size": 289.8, "mean_absolute_difference_in_changes_between_members_as_percent_of_their_mean_size": 27.0}}}, {"quantity": "the energy for the atom to leave with its ligands, in eV", "methods_and_checks": ["A model of a step in thermal atomic layer etching. Materials and reagents are varied systematically, so this pair needn't be a known or workable etch. Each value is the energy of its equation's right side less the left, so a large positive one is a very unfavourable step. What isn't in square brackets is a gas. Each gas is the one written molecule, though some would condense or form dimers, as those of Al and Ga do strongly. Plane-wave PAW DFT, with no zero-point terms. Learned potentials proposed the structures, r²SCAN+rVV10 converged them, and any other method is a single point on those. RPBE has no dispersion term, so can put a state that dispersion binds, as it does a large adsorbed molecule, far too high. This sort missed our check against the temperatures at which chlorosilanes and TiCl₄ begin to etch fluoride powders, which tests only an order. Over 17 cases, the energy of an atom's whole removal from one flat face in r²SCAN+rVV10 put 28 of 38 like pairs (74%) in the measured order, where the mark was 75% and chance gives 50%. Those cases rest on seven slabs, and no other ligand or sort of surface was tested. With two or more ligands on the atom, one search alone can miss a far lower form. "], "members": [{"member": "amorphous HfO₂ with 6.7 F per nm²", "note": "[Hf with 2 hfac] → [vacancy] + HfF₂(hfac)₂. It starts from a rebuilt surface, 0.21 eV below the prepared one in r²SCAN+rVV10, in which the Hf atom has 5 F and 1 O as neighbours. An O and an F beside that atom have traded sites. With 2 hfac, 1 of the surface's own O has changed site. That state's energy includes this, on which the methods can differ much. Around the vacancy, 1 of the surface's own O has changed site. That state's energy includes this, on which the methods can differ much. The whole face can rebuild to a lower form. Its own record lists a doubt.", "r²SCAN+rVV10": 4.55, "HSE06-D3(BJ)": 4.15, "rev-vdW-DF2": 3.36, "RPBE": 0.07, "ωB97M-V": 4.77}, {"member": "chlorinated monoclinic HfO₂(-111), with 9.2 Cl per nm²", "note": "[Hf with 2 hfac] → [vacancy] + HfCl₂(hfac)₂. It starts from a rebuilt surface, 0.76 eV below the prepared one in r²SCAN+rVV10, in which the Hf atom has already come out onto the surface, 3.2 Å from its site, and has 5 Cl and 1 O as neighbours. Some O and Cl have also changed sites. Around the vacancy, 1 of the surface's own O has changed site. That state's energy includes this, on which the methods can differ much. Its own record lists a doubt.", "r²SCAN+rVV10": 2.02, "HSE06-D3(BJ)": 2.13, "rev-vdW-DF2": 1.5, "RPBE": -1.17, "ωB97M-V": 2.33}, {"member": "fluorinated monoclinic HfO₂(-111), with 18.3 F per nm²", "note": "[Hf with 2 hfac] → [vacancy] + HfF₂(hfac)₂. It starts from a rebuilt surface, 1.19 eV below the prepared one in r²SCAN+rVV10, in which the Hf atom has already come out onto the surface, 6.3 Å from its site, and has 6 F as neighbours. An O and an F have also traded sites 8 Å from that atom, which gives 0.2 eV of that gain. With 2 hfac, 1 of the surface's own O has changed site. That state's energy includes this, on which the methods can differ much. The whole face can rebuild to a lower form. Its own record lists a doubt.", "r²SCAN+rVV10": 3.53, "HSE06-D3(BJ)": 3.2, "rev-vdW-DF2": 2.52, "RPBE": -0.31, "ωB97M-V": 3.62}], "agreement": {"margin": 0.03, "all methods but RPBE": {"on_each_member's_sign": {"agree": 3, "disagree": 0}, "on_each_pair's_order": {"agree": 3, "disagree": 0}}, "all methods": {"on_each_member's_sign": {"agree": 1, "disagree": 2}, "on_each_pair's_order": {"agree": 3, "disagree": 0}}, "HSE06-D3(BJ) against r²SCAN+rVV10": {"on_each_member's_sign": {"agree": 3, "disagree": 0}, "on_each_pair's_order": {"agree": 3, "disagree": 0}, "mean_difference": -0.207, "mean_absolute_difference_as_percent_of_the_mean_size": 8.3, "mean_absolute_difference_in_changes_between_members_as_percent_of_their_mean_size": 20.2}, "rev-vdW-DF2 against r²SCAN+rVV10": {"on_each_member's_sign": {"agree": 3, "disagree": 0}, "on_each_pair's_order": {"agree": 3, "disagree": 0}, "mean_difference": -0.907, "mean_absolute_difference_as_percent_of_the_mean_size": 26.9, "mean_absolute_difference_in_changes_between_members_as_percent_of_their_mean_size": 26.5}, "ωB97M-V against r²SCAN+rVV10": {"on_each_member's_sign": {"agree": 3, "disagree": 0}, "on_each_pair's_order": {"agree": 3, "disagree": 0}, "mean_difference": 0.207, "mean_absolute_difference_as_percent_of_the_mean_size": 6.1, "mean_absolute_difference_in_changes_between_members_as_percent_of_their_mean_size": 8.7}, "RPBE against r²SCAN+rVV10": {"on_each_member's_sign": {"agree": 1, "disagree": 2}, "on_each_pair's_order": {"agree": 3, "disagree": 0}, "mean_difference": -3.84, "mean_absolute_difference_as_percent_of_the_mean_size": 114.0, "mean_absolute_difference_in_changes_between_members_as_percent_of_their_mean_size": 51.0}}}, {"quantity": "the energy of the whole removal from this site, in eV", "methods_and_checks": ["A model of a step in thermal atomic layer etching. Materials and reagents are varied systematically, so this pair needn't be a known or workable etch. Each value is the energy of its equation's right side less the left, so a large positive one is a very unfavourable step. What isn't in square brackets is a gas. Each gas is the one written molecule, though some would condense or form dimers, as those of Al and Ga do strongly. Plane-wave PAW DFT, with no zero-point terms. Learned potentials proposed the structures, r²SCAN+rVV10 converged them, and any other method is a single point on those. RPBE has no dispersion term, so can put a state that dispersion binds, as it does a large adsorbed molecule, far too high. This sort missed our check against the temperatures at which chlorosilanes and TiCl₄ begin to etch fluoride powders, which tests only an order. Over 17 cases, the energy of an atom's whole removal from one flat face in r²SCAN+rVV10 put 28 of 38 like pairs (74%) in the measured order, where the mark was 75% and chance gives 50%. Those cases rest on seven slabs, and no other ligand or sort of surface was tested. With two or more ligands on the atom, one search alone can miss a far lower form. "], "members": [{"member": "amorphous HfO₂ with 6.7 F per nm²", "note": "[surface] + 2 Hhfac → [vacancy] + HfF₂(hfac)₂ + 2 HF. It starts from a rebuilt surface, 0.21 eV below the prepared one in r²SCAN+rVV10, in which the Hf atom has 5 F and 1 O as neighbours. An O and an F beside that atom have traded sites. Around the vacancy, 1 of the surface's own O has changed site. That state's energy includes this, on which the methods can differ much. The whole face can rebuild to a lower form. Its own record lists a doubt.", "r²SCAN+rVV10": 4.0, "HSE06-D3(BJ)": 3.82, "rev-vdW-DF2": 3.34, "RPBE": 2.29, "ωB97M-V": 4.03}, {"member": "chlorinated monoclinic HfO₂(-111), with 9.2 Cl per nm²", "note": "[surface] + 2 Hhfac → [vacancy] + HfCl₂(hfac)₂ + 2 HCl. It starts from a rebuilt surface, 0.76 eV below the prepared one in r²SCAN+rVV10, in which the Hf atom has already come out onto the surface, 3.2 Å from its site, and has 5 Cl and 1 O as neighbours. Some O and Cl have also changed sites. Around the vacancy, 1 of the surface's own O has changed site. That state's energy includes this, on which the methods can differ much. Its own record lists a doubt.", "r²SCAN+rVV10": 1.42, "HSE06-D3(BJ)": 1.87, "rev-vdW-DF2": 1.17, "RPBE": 0.0, "ωB97M-V": 1.55}, {"member": "fluorinated monoclinic HfO₂(-111), with 18.3 F per nm²", "note": "[surface] + 2 Hhfac → [vacancy] + HfF₂(hfac)₂ + 2 HF. It starts from a rebuilt surface, 1.19 eV below the prepared one in r²SCAN+rVV10, in which the Hf atom has already come out onto the surface, 6.3 Å from its site, and has 6 F as neighbours. An O and an F have also traded sites 8 Å from that atom, which gives 0.2 eV of that gain. The whole face can rebuild to a lower form. Its own record lists a doubt.", "r²SCAN+rVV10": 2.25, "HSE06-D3(BJ)": 2.14, "rev-vdW-DF2": 1.89, "RPBE": 1.35, "ωB97M-V": 2.23}], "agreement": {"margin": 0.03, "all methods but RPBE": {"on_each_member's_sign": {"agree": 3, "disagree": 0}, "on_each_pair's_order": {"agree": 3, "disagree": 0}}, "all methods": {"on_each_member's_sign": {"agree": 2, "disagree": 0, "too_close_to_tell": 1}, "on_each_pair's_order": {"agree": 3, "disagree": 0}}, "HSE06-D3(BJ) against r²SCAN+rVV10": {"on_each_member's_sign": {"agree": 3, "disagree": 0}, "on_each_pair's_order": {"agree": 3, "disagree": 0}, "mean_difference": 0.0533, "mean_absolute_difference_as_percent_of_the_mean_size": 9.6, "mean_absolute_difference_in_changes_between_members_as_percent_of_their_mean_size": 24.4}, "rev-vdW-DF2 against r²SCAN+rVV10": {"on_each_member's_sign": {"agree": 3, "disagree": 0}, "on_each_pair's_order": {"agree": 3, "disagree": 0}, "mean_difference": -0.423, "mean_absolute_difference_as_percent_of_the_mean_size": 16.6, "mean_absolute_difference_in_changes_between_members_as_percent_of_their_mean_size": 15.9}, "ωB97M-V against r²SCAN+rVV10": {"on_each_member's_sign": {"agree": 3, "disagree": 0}, "on_each_pair's_order": {"agree": 3, "disagree": 0}, "mean_difference": 0.0467, "mean_absolute_difference_as_percent_of_the_mean_size": 2.3, "mean_absolute_difference_in_changes_between_members_as_percent_of_their_mean_size": 5.8}, "RPBE against r²SCAN+rVV10": {"on_each_member's_sign": {"agree": 2, "disagree": 0, "too_close_to_tell": 1}, "on_each_pair's_order": {"agree": 3, "disagree": 0}, "mean_difference": -1.34, "mean_absolute_difference_as_percent_of_the_mean_size": 52.5, "mean_absolute_difference_in_changes_between_members_as_percent_of_their_mean_size": 31.4}}}]}